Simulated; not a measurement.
{"formula": "Sc2GaSb", "space_group": "Cmcm", "property": "orbital make-up of the electronic states", "method": {"name": "r²SCAN, with Löwdin's projections of the states", "program": "our DFT code", "known_error": "In our tests on 61 crystals, our DFT code and VASP agreed within 0.05 eV on a centre and 1 point on a share nine times in ten, but another choice of orbitals often changes a share by 10 to 60% of itself, and typically moves a centre by 0.1 eV, or by 0.3 for an early metal's d and 0.7 for a metal's p."}, "notes": ["Our DFT code projects the states on free atoms' orbitals, made orthogonal by Löwdin's method, and our own script averages over energy, so counts and shares are approximate.", "A shell's centre is the mean energy of the middle 80% of its filled states, over all its element's atoms, and its marks are the means around their 10% and 90% points. Its count includes its share of the bonds, so a formally empty shell has one too.", "Energies are from the Fermi level, and states are counted down to −17 eV. A shell may have gaps between its marks, so its centre is a mean and needn't be a level. Weight in a distant band can pull a mark far out, and the centre too.", "Densities of states are of both spins, and are converged to about 5%, except beside narrow peaks and in dips. Those at the Fermi level are averaged over about 0.1 eV, so beside a steep edge they take in its tail.", "The rest of the states lies in shells that aren't named, such as most elements' outer s, or in no orbital, as between the atoms. Most metals' empty p shells aren't projected on, so their neighbours' counts and shares take in part of that weight.", "The d shell of Sc is wide enough to take in part of the neighbours' states, so its weight in the filled states and at the Fermi level can be too high.", "These states are calculated without spin–orbit coupling, which would split Sb 5p."], "values": {"filled_shells": {"Sc 3d": {"electrons_per_atom": 1.8, "centre_eV": -1.87, "lower_mark_eV": -5.7, "upper_mark_eV": -0.4}, "Ga 4s": {"electrons_per_atom": 1.2, "centre_eV": -6.35, "lower_mark_eV": -8.5, "upper_mark_eV": -3.0}, "Ga 4p": {"electrons_per_atom": 2.6, "centre_eV": -2.18, "lower_mark_eV": null, "upper_mark_eV": -0.7}, "Sb 5s": {"electrons_per_atom": 1.6, "centre_eV": -9.49, "lower_mark_eV": -10.3, "upper_mark_eV": -7.8}, "Sb 5p": {"electrons_per_atom": 4.0, "centre_eV": -2.61, "lower_mark_eV": -4.2, "upper_mark_eV": -1.3}}, "states_at_the_fermi_level_per_eV_per_atom": 0.38, "mean_states_per_eV_per_atom_in_ranges_from_the_fermi_level": {"−1.5 to 0 eV": 0.58, "−0.3 to 0 eV": 0.3, "0 to 0.3 eV": 0.57, "0 to 1.5 eV": 0.64}, "shares_at_the_fermi_level_percent": {"Sc 3d": 77, "Ga 4p": 12, "Sb 5p": 5, "the rest": 5}, "states_at_the_fermi_level_per_eV_per_atom_of_its_element": {"Sc 3d": 0.6, "Ga 4s": 0.006, "Ga 4p": 0.18, "Sb 5s": 0.001, "Sb 5p": 0.083}}, "structure": {"cell": {"a": 4.155, "b": 21.854, "c": 4.024}, "sites": [["Sc", "4c", 0, 0.0583, 0.25], ["Sc", "4c", 0, 0.324, 0.25], ["Ga", "4c", 0, 0.4621, 0.25], ["Sb", "4c", 0, 0.1882, 0.25]], "relaxed_in": "r²SCAN", "starting_structure": "a calculated one from the Alexandria database"}, "ground_state": {"method": "r²SCAN", "program": "our DFT code", "energy_above_hull_meV_per_atom": 41, "magnetic_order": "none"}, "notes_on_the_results": {"notes": ["Part of Ga 4p lies far down, among the s bands, which pull its lower mark down to −6.1 eV, so that isn't given as a value.", "Within 1.5 eV of the Fermi level the density of states, per eV and atom and averaged over about 0.1 eV, is highest (0.92) at the upper end of that range. Within 1.5 eV of the Fermi level it is lowest (0.26) at −0.30 eV."]}, "run_times": {"this_property": ["Our DFT code, r²SCAN single point with density of states (8 atoms, 9×9×9 k-mesh, 16×16×16 k-mesh for the density of states): 42 s on 16 vCPUs (AMD EPYC)."]}}